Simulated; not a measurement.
{"formula": "PdPt3Al4", "space_group": "R3", "property": "electric field gradients and quadrupole couplings", "method": {"name": "r²SCAN", "program": "our DFT code", "known_error": "These runs use's own PAW data, which differ from the ground state's."}, "notes": ["The gradients are for atoms at rest. Vzz is the tensor's principal value of largest size. A coupling is the size of eQVzz/h, for the isotope's tabulated quadrupole moment Q (Stone, IAEA, INDC(NDS)-0833, 2021). A site's number counts its element's sites in the structure's order.", "Spin–orbit coupling is left out, which can move the gradients at and beside Pt. In our tests it moved some heavy elements' by next to nothing, and Bi's in Bi₂Se₃ by over half.", "We haven't compared a gradient at Pt with measurement, so the known error doesn't cover it."], "caution": "Some of these results are doubtful; see the notes after them.", "values": {"sites": {"Pd": {"Vzz_1e21_V_per_m2": 1.39, "asymmetry": 0.0, "isotope": "105Pd", "quadrupole_coupling_size_MHz": 22.2, "highest_NQR_line_MHz": 6.66}, "Pt": {"Vzz_1e21_V_per_m2": -1.2, "asymmetry": 0.72, "Vzz_axis": "at 77° to its shortest bond (to Al)"}, "Al1": {"Vzz_1e21_V_per_m2": -1.05, "asymmetry": 0.0, "isotope": "27Al", "quadrupole_coupling_size_MHz": 3.72, "highest_NQR_line_MHz": 1.12}, "Al2": {"Vzz_1e21_V_per_m2": -1.64, "asymmetry": 0.46, "isotope": "27Al", "quadrupole_coupling_size_MHz": 5.83, "highest_NQR_line_MHz": 1.68}}}, "structure": {"cell": {"a": 6.876, "c": 8.482}, "sites": [["Pd", "3a", 0, 0, 0], ["Pt", "9b", 0.036, 0.7659, 0.4628], ["Al", "3a", 0, 0, 0.6915], ["Al", "9b", 0.1026, 0.3952, 0.8998]], "relaxed_in": "r²SCAN", "starting_structure": "a calculated one from the Open Quantum Materials Database"}, "ground_state": {"method": "r²SCAN", "program": "our DFT code", "energy_above_hull_meV_per_atom": 0, "magnetic_order": "none"}, "notes_on_the_results": {"notes": ["At Pt, a coarser mesh of k-points changes the gradient by 6%.", "By Löwdin's projections in our DFT code, Pt's d orbitals hold 9.06 electrons, and dxy + dx²−y² − (dxz + dyz)/2 − dz² is 0.00, with z along the axis of Vzz. These counts move charge from anions to cations, so they compare only between sites with like neighbours, and to about 0.03 electron. A positive imbalance makes Vzz more positive, but uneven p orbitals, which aren't counted, often outweigh it.", "The gradient at Pd and Pt is what is left of large parts that cancel. In our repeats of gradients over 0.3 × 10²¹ V/m² that passed our other checks, our DFT code's and VASP's sizes differed by over a quarter at 3 of 36 sites of Pd.", "At Pd, Al1 and Al2, a coarser mesh of k-points may change the gradient by up to a quarter, or by 0.04 × 10²¹ V/m² where it is small."]}, "run_times": {"this_property": ["Our DFT code, r²SCAN single point with electric field gradients (8 atoms, 3,456 k-points): 2.2 min on 4 vCPUs (Intel Xeon).", "Our DFT code, r²SCAN single point with electric field gradients on a coarser k-mesh as a check (8 atoms, 2,000 k-points): 56 s on 4 vCPUs (Intel Xeon).", "Our DFT code, r²SCAN single point (8 atoms, 686 k-points): 27 s on 4 vCPUs (AMD EPYC).", "Together these used 15 vCPU-minutes."]}}